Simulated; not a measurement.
{"reaction": "[Ni(H₂O)₆]²⁺ + CH₅N ⇌ [Ni(CH₅N)(H₂O)₅]²⁺ + H₂O", "what": "Binding of CH₅N, to give Ni(II) with 1 × methylamine, at a net charge of +2", "ligand": {"name": "methylamine", "as_a_neutral_molecule": "CH₅N", "SMILES_without_its_movable_protons,_and_with_its_donors_numbered": "C[NH2:1]"}, "about": "An equilibrium in water at 25 °C and infinite dilution, of the sort that decides what wet etches, cleans and polishes dissolve and keep in solution. A complex here has one central atom, and is given in its lowest form found, with whatever number of bound waters that has. Ions and ligands are crossed to fill series, so many of these species would really precipitate, polymerise or react further, or form too slowly to be seen, and none of that is considered.", "series": ["Binding of CH₅N, to give M(II) with 1 × methylamine, at a net charge of +2", "Binding of L, with a charge of 0, to give Ni(II) with 1 × L, at a net charge of +2", "Binding of CH₅N, to give Ni(II) with n × methylamine, at a net charge of +2"], "method": {"solvent": "There are two models of the water, both inside a continuum. The fuller one gives each solute 12 explicit outer waters, beyond any that are bound to its centre. The other has no outer waters. The continuum has no hydrogen bonds, and hydrates small or highly charged ions too weakly, so without outer waters a reaction that neutralises charge is often too favourable by many powers of ten.", "structures": "The learned potential OrbMol-v2, with a cheap continuum and corrections from DFT, searched the number of bound waters, the donors, the protons' places, the shape and the conformation. The lowest forms were then relaxed in B3LYP-D4 by PySCF, in C-PCM water with SMD's radii, with def2-SVP on H to F, def2-TZVP on heavier atoms (less the main groups' f functions), and diffuse functions on N, chalcogens and halogens. They were ranked by their free energy in ωB97M-V, the main method, less 8 kJ/mol for each bound water, which is our estimate of its gain from outer waters. The lowest was given outer waters, as were any close second and any likely form with one or two more bound waters, which may last only among outer ones. The lowest of those was then taken, by that method and the potential's vibrations, or by DFT's own where those were in doubt. It's used in every method. The model with no outer waters uses the form from which that cluster was begun, which needn't be its own lowest. Except under its clusters, a species is described below as it is with no outer waters.", "outer_waters": "The learned potential searched about 250 arrangements of the outer waters on that form, and B3LYP-D4 relaxed the whole of the likeliest cluster in which the solute keeps its protons and ligands. Its vibrations are from one-sided differences of DFT's forces, less the potential's estimate of their anharmonic error. A solute X has the chemical potential of X(H₂O)₁₂, less that of (H₂O)₁₂ at a twelfth of the liquid's concentration. One minimum so stands for the liquid's many arrangements. Bound waters may come off as it relaxes, which leaves more than 12 outer ones, and those further ones are subtracted at water's own chemical potential. The solute's conformation isn't searched again among the waters, so it may keep an inner hydrogen bond that they would really open. A free ligand, or an ion with only water's ligands, usually has the mean of two or three independent searches. Any CCSD(T) value with outer waters is ωB97M-V's, plus what CCSD(T) changes in the reaction without them, in which each proton is for this counted as H₃O⁺ less H₂O. There is none if a species has another form among the waters.", "free_energies": "All methods share the terms for nuclear motion: a rigid rotor with B3LYP-D4's unscaled harmonic vibrations, from differences of its forces, with Grimme's free-rotor entropy for modes under about 100 cm⁻¹. Small imaginary wavenumbers, which waters' nearly free turns often give, count as real. The terms include the spin's multiplicity and the symmetry number, which for a complex and its clusters is that of its donors on the nearest ideal polyhedron, halved if it's chiral and its ligand isn't. A linear complex has the whole molecule's, if that is larger. Other forms, conformers and orbital degeneracy aren't counted. Solutes are at 1 mol/L, and water is the pure liquid.", "energies": "Final energies are single points by PySCF, in the def2-TZVPD basis with density fitting, in SMD's continuum of water at 25 °C, with SMD18's radii for Br and I and at least 2 Å for each metal. Elements past Kr have def2's scalar-relativistic core potentials, and there is no other relativity, no spin–orbit coupling and no counterpoise correction. The second continuum is C-PCM, with 1.2 times the van der Waals radii (1.32 Å for H, and at least 2.4 Å for metals) and no surface tensions. The values in a vacuum are on the same structures. There most ions with two or more negative charges don't bind their last electrons, which only the basis holds in. Open shells are unrestricted. Several fillings of the centre's open shell were tried where its levels lie close.", "water": "With outer waters, a water molecule's chemical potential is the step from (H₂O)₁₂ to (H₂O)₁₃, by the means of about 16 searches of each. Without them, it's that of one molecule in the continuum, at 55.34 mol/L.", "properties": "Charges, spins and Wiberg's bond orders are of ωB97M-V's orbitals in SMD, in intrinsic atomic orbitals that are built on the free atoms' Hartree–Fock orbitals. The frontier levels are that calculation's too, where the lowest empty one is often a diffuse state, and the dipole is about the centre of mass.", "tests": "Of 464 species that were searched again with twice the starts, 13 came out over 14 kJ/mol lower with outer waters, which is 2.5 powers of ten in a constant, and 13 as much higher. The largest fall was 25 kJ/mol. Of 925 searches of outer waters on ions that had several, 1 ended over 25 kJ/mol above their middle one, or the lower of two. Such a stray is left out, but wouldn't be noticed in a complex with a ligand, which nearly always has only one. In 189 reactions with no outer waters, ωB97M-V/def2-QZVPPD was 2.9 kJ/mol from the main method on average (4.2% of their free energies' mean size). In 189 reactions with no outer waters, ωB97M-V by Psi4 was 0.9 kJ/mol from the main method on average (1.3% of their free energies' mean size).", "runs": "The runs below include those on rival forms, whose warnings needn't apply to the forms that are used."}, "results": [{"model": "with 12 outer waters", "equation": "[Ni(H₂O)₆]²⁺ + CH₅N ⇌ [Ni(CH₅N)(H₂O)₅]²⁺ + H₂O", "known_error": "Against 553 binding constants that were measured, or follow from measured constants, ωB97M-V's values with 12 outer waters were 2.5 powers of ten off on average (50% of their mean size), with a mean error of +1.8. The other methods' average misses were: PBE0-D3(BJ) 3.3, r²SCAN-D4 2.9, CCSD(T) 2.5 (on 131). Between like-charged cases that differ only in the ion or the ligand, the 2741 changes were off by 67% of their measured mean size, and 92% of the 1754 of a power of ten or more had the right sign. Within one oxidation state, the 2708 changes were off by 67% of their measured mean size, and 92% of the 1736 of a power of ten or more had the right sign. The check of ωB97M-V, whose marks were 2 powers of ten, 50% and 85%, was missed. For the 270 with a ligand that we class, like this one, as binding by one donor, the mean error was +0.3, with a standard deviation of 1.9. For the 78 with this case's charges, the mean error was +2.4, with a standard deviation of 1.8. For the 43 with this ion, the mean error was +3.4, with a standard deviation of 2.5. For the 2 with this ligand, the mean error was +2.9.", "scatter": "Independent searches of one solute's outer waters scatter by about 6 kJ/mol, which here is a standard deviation of about 1.3 in the value.", "log₁₀ K of binding": {"ωB97M-V": 5.0, "PBE0-D3(BJ)": 5.8, "r²SCAN-D4": 5.3}, "agreement": "The 3 methods agree in sign, and span 0.8, or 16% of ωB97M-V's value. They share the structures and the model of the water, whose errors aren't in that spread."}, {"model": "with no outer waters", "equation": "[Ni(H₂O)₆]²⁺ + CH₅N ⇌ [Ni(CH₅N)(H₂O)₅]²⁺ + H₂O", "known_error": "Against 553 binding constants that were measured, or follow from measured constants, ωB97M-V's values with no outer waters were 9.3 powers of ten off on average (185% of their mean size), with a mean error of +9.3. The other methods' average misses were: PBE0-D3(BJ) 10.0, r²SCAN-D4 10.1, LC-ωPBE-D3(BJ) 10.4, CCSD(T) 9.1 (on 188). Between like-charged cases that differ only in the ion or the ligand, the 2741 changes were off by 121% of their measured mean size, and 93% of the 1754 of a power of ten or more had the right sign. Within one oxidation state, the 2708 changes were off by 120% of their measured mean size, and 93% of the 1736 of a power of ten or more had the right sign. The check of ωB97M-V, whose marks were 2 powers of ten, 50% and 85%, was missed. For the 270 with a ligand that we class, like this one, as binding by one donor, the mean error was +6.9, with a standard deviation of 5.1. For the 78 with this case's charges, the mean error was +4.3, with a standard deviation of 3.5. For the 43 with this ion, the mean error was +9.3, with a standard deviation of 5.4. For the 2 with this ligand, the mean error was +3.0.", "log₁₀ K of binding": {"ωB97M-V": 4.9, "PBE0-D3(BJ)": 5.6, "r²SCAN-D4": 5.3, "LC-ωPBE-D3(BJ)": 6.3}, "agreement": "The 4 methods agree in sign, and span 1.4, or 29% of ωB97M-V's value. They share the structures and the model of the water, whose errors aren't in that spread.", "in_another_continuum": {"ωB97M-V in C-PCM": 6.1}}], "free_energy's_parts_kJ_per_mol": {"ωB97M-V energy in a vacuum": -65.5, "ωB97M-V SMD solvation": 20.7, "B3LYP-D4 nuclear motion, with spin and symmetry": 16.6, "total with no outer waters": -28.2, "ωB97M-V change to the model with outer waters": -0.6, "total with 12 outer waters": -28.8}, "species": [{"species": "[Ni(H₂O)₆]²⁺", "spin": "triplet", "spins_tried": ["triplet"], "ωB97M-V_⟨S²⟩": 2.003, "coordination_number": 6, "shape": "octahedral", "bonds_to_the_centre": [{"donor": "H₂O", "B3LYP-D4_lengths_Å": [2.083, 2.084, 2.085, 2.086, 2.086, 2.088], "ωB97M-V_bond_orders": [0.17, 0.17, 0.17, 0.17, 0.17, 0.16]}], "ωB97M-V_charges_e": {"Ni": 1.42, "H₂O, on average": 0.1}, "ωB97M-V_spin_on_the_centre": 1.78, "most_positive_proton": {"on": "O", "ωB97M-V_charge_e": 0.436, "B3LYP-D4_bond_length_Å": 0.972}, "ωB97M-V_levels_eV": {"highest filled": -11.33, "lowest empty": 0.349}, "ωB97M-V_dipole_D": 3.65, "ωB97M-V_SMD_solvation_energy_kJ_per_mol": -916.6, "B3LYP-D4_zero_point_energy_kJ_per_mol": 390.5, "B3LYP-D4_symmetric_stretch_of_the_bonds_to_the_centre_cm⁻¹": 361, "symmetry_number": 24, "searched": {"relaxations by the learned potential": 264, "constitutions ranked by DFT": 7, "forms that DFT began to relax": 5}, "its_clusters_with_outer_waters": [{"hydrogen_bonds_given_to_the_outer_waters": 12, "hydrogen_bonds_taken_from_them": 6, "ωB97M-V_charge_on_them_e": 0.51, "B3LYP-D4_bonds_to_the_centre_Å": {"H₂O": [2.1, 2.103, 2.104, 2.112, 2.113, 2.114]}, "ωB97M-V_chemical_potential_less_that_with_no_outer_waters_kJ_per_mol": -19.2}, {"hydrogen_bonds_given_to_the_outer_waters": 12, "hydrogen_bonds_taken_from_them": 5, "ωB97M-V_charge_on_them_e": 0.55, "B3LYP-D4_bonds_to_the_centre_Å": {"H₂O": [2.098, 2.099, 2.101, 2.102, 2.119, 2.124]}, "ωB97M-V_chemical_potential_less_that_with_no_outer_waters_kJ_per_mol": -19.9}, {"hydrogen_bonds_given_to_the_outer_waters": 12, "hydrogen_bonds_taken_from_them": 5, "ωB97M-V_charge_on_them_e": 0.56, "B3LYP-D4_bonds_to_the_centre_Å": {"H₂O": [2.079, 2.094, 2.108, 2.108, 2.121, 2.14]}, "ωB97M-V_chemical_potential_less_that_with_no_outer_waters_kJ_per_mol": -19.3}]}, {"species": "CH₅N", "spin": "singlet", "most_positive_proton": {"on": "N", "ωB97M-V_charge_e": 0.294, "B3LYP-D4_bond_length_Å": 1.022}, "ωB97M-V_most_negative_donor's_charge_e": -0.73, "ωB97M-V_levels_eV": {"highest filled": -9.312, "lowest empty": 1.459}, "ωB97M-V_dipole_D": 1.86, "ωB97M-V_SMD_solvation_energy_kJ_per_mol": -15.6, "B3LYP-D4_zero_point_energy_kJ_per_mol": 166.5, "symmetry_number": 1, "searched": {"relaxations by the learned potential": 88, "constitutions ranked by DFT": 1, "forms that DFT began to relax": 2}, "its_clusters_with_outer_waters": [{"hydrogen_bonds_given_to_the_outer_waters": 1, "hydrogen_bonds_taken_from_them": 1, "ωB97M-V_charge_on_them_e": -0.14, "ωB97M-V_chemical_potential_less_that_with_no_outer_waters_kJ_per_mol": 17.2}, {"hydrogen_bonds_given_to_the_outer_waters": 1, "hydrogen_bonds_taken_from_them": 1, "ωB97M-V_charge_on_them_e": -0.12, "ωB97M-V_chemical_potential_less_that_with_no_outer_waters_kJ_per_mol": 16.0}, {"hydrogen_bonds_given_to_the_outer_waters": 0, "hydrogen_bonds_taken_from_them": 1, "ωB97M-V_charge_on_them_e": -0.13, "ωB97M-V_chemical_potential_less_that_with_no_outer_waters_kJ_per_mol": 8.6}]}, {"species": "[Ni(CH₅N)(H₂O)₅]²⁺", "spin": "triplet", "spins_tried": ["triplet"], "ωB97M-V_⟨S²⟩": 2.003, "coordination_number": 6, "shape": "octahedral", "opposite_each_other": ["H₂O and H₂O", "H₂O and H₂O", "H₂O and amine N of CH₅N"], "bonds_to_the_centre": [{"donor": "amine N of CH₅N", "B3LYP-D4_lengths_Å": [2.069], "ωB97M-V_bond_orders": [0.26]}, {"donor": "H₂O", "B3LYP-D4_lengths_Å": [2.104, 2.104, 2.105, 2.11, 2.116], "ωB97M-V_bond_orders": [0.16, 0.16, 0.16, 0.15, 0.15]}], "ωB97M-V_charges_e": {"Ni": 1.39, "CH₅N": 0.15, "H₂O, on average": 0.09}, "ωB97M-V_spin_on_the_centre": 1.76, "most_positive_proton": {"on": "O", "ωB97M-V_charge_e": 0.434, "B3LYP-D4_bond_length_Å": 0.971}, "ωB97M-V_levels_eV": {"highest filled": -10.155, "lowest empty": 0.43}, "ωB97M-V_dipole_D": 2.52, "ωB97M-V_SMD_solvation_energy_kJ_per_mol": -880.6, "B3LYP-D4_zero_point_energy_kJ_per_mol": 502.7, "symmetry_number": 4, "searched": {"relaxations by the learned potential": 132, "constitutions ranked by DFT": 4, "forms that DFT began to relax": 6}, "B3LYP-D4_harmonic_wavenumbers_cm⁻¹": "20i 95 106 108 111 114 127 132 142 152 160 161 169 189 216 228 249 266 273 332 335 342 400 434 449 460 462 525 572 576 579 597 612 621 1006 1033 1052 1236 1332 1434 1454 1466 1574 1581 1586 1588 1592 1596 3040 3127 3153 3470 3534 3746 3748 3750 3754 3754 3819 3822 3824 3825 3830", "B3LYP-D4_atoms_Å": "Ni 0.000 0.000 0.000; C -0.975 -2.339 -1.722; N -0.731 -0.884 -1.722; H -1.346 -2.689 -2.698; H -0.040 -2.866 -1.488; H -1.716 -2.586 -0.951; H -0.076 -0.650 -2.473; H -1.598 -0.395 -1.964; O -0.063 -1.710 1.225; O 0.173 1.867 -0.968; O -1.937 0.542 0.616; O 1.979 -0.512 -0.500; O 0.798 0.977 1.699; H 0.530 0.582 2.544; H 2.635 0.013 -0.012; H 0.804 1.874 -1.707; H 0.520 -2.422 0.914; H -2.616 -0.142 0.490; H 2.221 -0.419 -1.435; H 0.567 1.918 1.767; H -1.984 0.776 1.557; H -0.662 2.194 -1.342; H -0.944 -2.114 1.282", "its_clusters_with_outer_waters": [{"hydrogen_bonds_given_to_the_outer_waters": 10, "hydrogen_bonds_taken_from_them": 5, "ωB97M-V_charge_on_them_e": 0.43, "B3LYP-D4_bonds_to_the_centre_Å": {"amine N of CH₅N": [2.083], "H₂O": [2.109, 2.128, 2.129, 2.133, 2.142]}, "ωB97M-V_chemical_potential_less_that_with_no_outer_waters_kJ_per_mol": -15.2}], "the_first_cluster's_B3LYP-D4_atoms_Å": "Ni 0.000 0.000 0.000; C -0.876 -2.067 -2.122; N -1.020 -0.666 -1.690; H -1.463 -2.273 -3.031; H 0.180 -2.283 -2.328; H -1.218 -2.736 -1.323; H -0.725 -0.049 -2.450; H -2.011 -0.461 -1.550; O -0.316 -1.783 1.118; O 0.144 1.964 -0.808; O -1.861 0.642 0.822; O 1.791 -0.744 -0.828; O 1.170 0.729 1.640; H 0.904 0.273 2.474; H 2.590 -0.339 -0.417; H 0.825 2.150 -1.508; H 0.267 -2.515 0.797; H -2.425 -0.164 0.925; H 1.868 -0.582 -1.808; H 0.966 1.684 1.783; H -1.789 1.053 1.725; H -0.729 2.218 -1.180; H -1.255 -2.055 0.994; O -0.025 -0.679 3.637; H -0.187 -1.292 2.884; H 0.434 -1.195 4.317; O -4.293 -1.936 -1.539; H -4.220 -1.060 -1.997; H -3.849 -2.564 -2.129; O -2.581 2.230 -1.255; H -3.011 3.068 -1.026; H -2.498 1.726 -0.408; O -4.138 0.515 -2.762; H -3.720 0.450 -3.635; H -3.581 1.159 -2.260; O -1.500 1.757 3.254; H -0.851 2.405 2.914; H -0.965 1.012 3.594; O 3.683 0.579 0.643; H 4.354 0.127 1.177; H 2.885 0.677 1.216; O 4.229 2.675 -1.035; H 4.264 3.502 -0.530; H 4.080 1.966 -0.362; O 1.564 -3.375 -0.007; H 2.294 -3.620 0.582; H 1.822 -2.506 -0.394; O 0.297 3.306 1.619; H 0.232 3.076 0.664; H 0.918 4.047 1.679; O -3.034 -1.808 0.842; H -3.513 -1.894 -0.027; H -3.647 -2.123 1.523; O 2.070 2.450 -2.626; H 1.978 3.226 -3.199; H 2.889 2.601 -2.078; O 2.012 -0.154 -3.440; H 1.198 -0.337 -3.933; H 2.020 0.824 -3.302"}], "run_times": ["a search by a learned potential (OrbMol-v2, with a cheap continuum), with single points by B3LYP-D4 in C-PCM water in PySCF, 3 runs (3 to 19 atoms): 18 to 114 s each on 8 vCPUs (AMD EPYC, Intel Xeon).", "relaxation of the likeliest forms by B3LYP-D4 in C-PCM water, in PySCF, 2 runs (19 to 23 atoms): 481 to 757 s each on 8 vCPUs (AMD EPYC).", "a search by a learned potential (OrbMol-v2, with a cheap continuum), with single points and forces by B3LYP-D4 in C-PCM water in PySCF, 2 runs (19 to 23 atoms): 189 to 218 s each on 8 vCPUs (AMD EPYC).", "relaxation of the likeliest forms by B3LYP-D4 in C-PCM water, in PySCF, 2 runs (3 to 7 atoms): 17 to 32 s each on 4 vCPUs (AMD EPYC).", "vibrations by B3LYP-D4 in C-PCM water, in PySCF, 2 runs (3 to 7 atoms): 5 to 25 s each on 4 vCPUs (AMD EPYC).", "def2-TZVPD single points in PySCF, in four functionals in SMD water, and in ωB97M-V also in C-PCM and a vacuum, 10 runs (3 to 23 atoms): 11 to 949 s each on 4 vCPUs (AMD EPYC, Intel Xeon).", "vibrations by B3LYP-D4 in C-PCM water, in PySCF, 2 runs (19 to 23 atoms): 258 to 658 s each on 16 vCPUs (AMD EPYC, Intel Xeon).", "a search of outer waters by a learned potential (OrbMol-v2, with a cheap continuum), 7 runs (43 to 59 atoms): 633 to 1,250 s each on 32 vCPUs (AMD EPYC, Intel Xeon).", "relaxation with outer waters by B3LYP-D4 in C-PCM water, in PySCF, 7 runs (43 to 59 atoms): 284 to 1,506 s each on 16 vCPUs (AMD EPYC, Intel Xeon).", "vibrations with outer waters by B3LYP-D4 in C-PCM water, in PySCF, 16 runs (43 to 59 atoms): 957 to 2,568 s each on 32 vCPUs (AMD EPYC, Intel Xeon).", "def2-TZVPD single points in PySCF, in three functionals in SMD water, 3 runs (55 atoms): 1,381 to 1,486 s each on 16 vCPUs (AMD EPYC, Intel Xeon).", "def2-TZVPD single points in PySCF, in three functionals in SMD water, 3 runs (43 atoms): 706 to 747 s each on 8 vCPUs (AMD EPYC).", "def2-TZVPD single points in PySCF, in three functionals in SMD water (59 atoms): 1,010 s on 32 vCPUs (AMD EPYC)."]}